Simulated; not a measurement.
{"formula": "CsMgH3", "space_group": "R-3m", "property": "effective masses", "method": {"name": "r²SCAN without spin–orbit coupling or phonons, as the bare bands' conductivity masses, averaged over each edge's carriers at 300 K", "program": "The DFT code and BoltzTraP2 26.3.1", "known_error": "In our tests against HSE06 with spin–orbit coupling, r²SCAN's mean masses were 8% off for the electrons of 12 semiconductors and 13% off for the holes of nine, which were mostly too light."}, "notes": ["A carrier's mass is the harmonic mean over directions.", "The distance to the next band is the least at one k-point, among the states within 0.1 eV of the edge.", "Coordinates of k are in the reciprocal axes of the conventional cell.", "The remaining notes are on the crystal's structure and ground state.", "The measured crystal that matches it was made under high pressure, and may be only metastable at normal pressure.", "The gap in r²SCAN is typically 20 to 30% too narrow, by our tests."], "structure": {"cell": {"a": 6.232, "c": 22.249}, "sites": [["Cs", "3a", 0, 0, 0], ["Cs", "6c", 0, 0, 0.2132], ["Mg", "3b", 0, 0, 0.5], ["Mg", "6c", 0, 0, 0.3791], ["H", "9e", 0.5, 0, 0], ["H", "18h", 0.1362, 0.8638, 0.5591]], "relaxed_in": "r²SCAN", "starting_structure": "a measured one, of the deuterated compound, from the Crystallography Open Database"}, "values": {"electron_mass_mₑ": 0.41, "electron_masses_by_direction_mₑ": {"in the ab plane": 0.4, "along c": 0.42}, "electron_density_of_states_mass_mₑ": 0.4, "effective_density_of_conduction_states_at_300_K_per_cm3": 6.4e+18, "conduction_bottom_at": "zone-boundary point k = (0, 0, 1.5)", "distance_to_the_next_conduction_band_eV": 1.51, "hole_mass_mₑ": 1.3, "hole_masses_by_direction_mₑ": {"in the ab plane": 1.7, "along c": 0.86}, "hole_density_of_states_mass_mₑ": 3.4, "effective_density_of_valence_states_at_300_K_per_cm3": 1.6e+20, "valence_top_at": "zone-boundary point k = (0.5, 0, 0.5)", "distance_to_the_next_valence_band_eV": 0.19}, "ground_state": {"method": "r²SCAN", "program": "dft", "energy_above_hull_meV_per_atom": 0, "magnetic_order": "none"}, "run_times": {"this_property": ["r²SCAN single point with band energies, 2 runs (15 atoms, 49 k-points): 5 s (bands at 3 k-points) and 9 s (bands at 32 k-points) on 4 vCPUs (AMD EPYC).", "r²SCAN single point with band energies, 4 runs (15 atoms, 49 k-points): from 7 s to 10 s (both of those: bands at 320 k-points) on 16 vCPUs, summing to 34 s.", "BoltzTraP2, band interpolation and Boltzmann transport (15 atoms, 3 bands, 462 irreducible k-points): 14 s on 4 vCPUs (Intel Xeon).", "Together these used 11 vCPU-minutes."]}}